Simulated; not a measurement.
{"formula": "MgCoRhAl", "space_group": "F-43m", "property": "optical response and colour of a metal", "method": {"name": "r²SCAN", "program": "dft", "known_error": "In our tests on 21 metals, its reflectance near 633 nm missed the measured one by 4 percentage points in the median, but by 19 to 28 in copper, TiN and AuAl₂, and in an earlier test by 38 in VN."}, "notes": ["The spectrum is that of independent particles, without local fields or spin–orbit coupling. The free electrons' damping isn't calculated, but taken as 0.1 eV. The transitions between bands are smeared by 0.1 eV, and their lifetimes, which would smooth peaks and dips, are left out.", "A reflectance is a flat surface's at normal incidence, and the colour is that of its mirror reflection in daylight. They and ε are means over polarisations. The film is free-standing and has that mean ε, and the sunlight is AM1.5G. The sphere is far smaller than the wavelength, and a value for a range is a mean over photon energy.", "These are the figures of the magnetic order that is given, and can change much with that order. The plasma energy and colour can be far off if the moments are false. Its magnetic order, with its orbitals, has less symmetry than the structure, and so adds to any difference between polarisations. Domains, or warmth, would average that part out.", "The lowest plasmon is taken as the first energy at which ε₁ rises through zero with an ε₂ under 2, or under 5 if that zero is sharp. The strongest peak of energy loss can lie far higher. Over 8 eV ε₁ often grazes zero, so the plasmon can be many eV wide, and another zero could have counted. Its energy hasn't been tested against measurement.", "The remaining notes are on the crystal's structure and ground state.", "r²SCAN puts the magnetic metals Cr, Fe and Co too low in energy beside many of their compounds, so one that has been made can seem unstable, most of all where that element is among its competing phases.", "r²SCAN can give a metal moments that are too large, or that the real one lacks, and can choose the wrong order."], "values": {"unscreened_plasma_energy_of_free_electrons_eV": 4.68, "polarisation_of_plasmon_and_onset": "in the direction in which the crystal conducts best", "lowest_plasmon_eV": 17.02, "interband_onset_eV": null, "reflectance_percent": {"450 nm": 54, "550 nm": 67, "633 nm": 64, "650 nm": 63}, "permittivity_at_633_nm": {"ε1": -8.4, "ε2": 25}, "interband_ε2": {"0.5 eV": 30, "0.75 eV": 29, "1 eV": 28, "1.25 eV": 31, "1.5 eV": 30, "2 eV": 24, "3 eV": 8.5, "5 eV": 7.5}, "plasmonic_quality_−ε1/ε2_at_633_nm": 0.34, "colour_CIELAB": {"L*": 84, "a*": -3, "b*": 10, "C*": 10}, "sunlight_absorbed_by_an_opaque_piece_percent": 38, "daylight_through_a_10_nm_film_percent": 25, "width_of_hyperbolic_range_eV": null, "absorption_of_a_small_sphere_in_water_um2_per_um3": {"400 to 700 nm": 22, "700 to 1350 nm": 4.7}, "mean_interband_ε2_from_800_to_2500_nm": 29}, "structure": {"cell": {"a": 5.981}, "sites": [["Mg", "4a", 0, 0, 0], ["Co", "4c", 0.25, 0.25, 0.25], ["Rh", "4d", 0.75, 0.75, 0.75], ["Al", "4b", 0.5, 0.5, 0.5]], "relaxed_in": "r²SCAN", "starting_structure": "a calculated one from the Open Quantum Materials Database"}, "ground_state": {"method": "r²SCAN", "program": "dft", "energy_above_hull_meV_per_atom": 106, "magnetic_order": "antiferromagnetic"}, "notes_on_the_results": {"notes": ["The free electrons' plasma energy is 4.68 eV (5.2 at 36° from c, 5.2 at 41° from b and 3.3 at 55° from c). The plasmon is given for light polarised in the direction in which the crystal conducts best. That polarisation's ε₁ first rises through zero at 1.19 eV, but with an ε₂ of 29 that is too damped to count as a plasmon. The lowest zero that is sharp, or has little loss, is the plasmon at 17.02 eV.", "Up to 8 eV, the mean ε₂ of the transitions between bands has local peaks of 32 at 1.4 eV, 7.6 at 4.8 eV and 5.6 at 6.4 eV. For light polarised in the direction in which the crystal conducts best, the ε₂ of the transitions between bands is already over 1 at 0.3 eV, the lowest energy that is looked at, so no onset is given. A clear window, in which it stays under 1 just above the plasmon, is looked for only where the plasmon lies under 5 eV.", "At 633 nm, depending on the polarisation, the reflectance runs from 63 to 67%, a contrast of 4 points.", "Between 0.5 and 5 eV, a small sphere of it in water absorbs with its most prominent peak at 3.55 eV, where its cross-section for each volume is 59 μm² per μm³ and ε is −1.7 + 5.7i for the polarisation that absorbs most. The sphere's plasmon needs ε₁ near −3.5 and a small ε₂.", "From 0.51 eV to 1.19 eV, ε₁ is negative for one polarisation and positive for another, and that is the widest of several such stretches. But to count as hyperbolic it has to be larger in size than ε₂ in both, and no such range is 0.05 eV wide. Within that stretch it comes nearest at 0.64 eV, where ε is −43 + 27i at 45° from c and 15 + 47i at 55° from c.", "The order of its spins splits polarisations that the structure makes alike, so its contrast between polarisations and any hyperbolic range may owe something to that order, and aren't given as values."]}, "run_times": {"this_property": ["r²SCAN single point with independent-particle optics (8 atoms, 864 k-points, 102 bands, k·p interpolation between the k-points, spin-polarised): 2.8 min on 4 vCPUs (AMD EPYC)."]}}